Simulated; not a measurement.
{"formula": "FeAl6", "space_group": "Cmcm", "property": "Raman spectrum", "method": {"name": "harmonic modes at Γ, from force constants by perturbation theory in r²SCAN", "program": "The DFT code, with our own scripts for the modes and their symmetries", "known_error": "In our tests on 8 metals, half of 23 measured Raman lines were met within 2.1%, but three were 13 to 15% off."}, "notes": ["The lines' areas aren't calculated.", "The k-points can move a metal's low modes far: in our tests a denser mesh raised one by half in one metal, and made a large imaginary one real in another.", "The remaining notes are on the crystal's structure and ground state.", "r²SCAN puts the magnetic metals Cr, Fe and Co too low in energy beside many of their compounds, so one that has been made can seem unstable, most of all where that element is among its competing phases."], "caution": "Some of these results are doubtful; see the notes after them.", "values": {"lines_allowed_by_symmetry": 21, "strongest_line_cm-1": null, "strongest_line_percent_of_area": null, "strongest_line_efficiency_1e-9_per_cm_per_sr": null, "total_efficiency_1e-9_per_cm_per_sr": null, "lines": [{"frequency_cm-1": 88, "symmetry": "B2g", "kinetic_energy_and_motion": "Al 100%"}, {"frequency_cm-1": 113, "symmetry": "B1g", "kinetic_energy_and_motion": "Al 92%"}, {"frequency_cm-1": 148, "symmetry": "B3g", "kinetic_energy_and_motion": "Al 96%"}, {"frequency_cm-1": 161, "symmetry": "Ag", "kinetic_energy_and_motion": "Al 57%, Fe 43%"}, {"frequency_cm-1": 173, "symmetry": "B1g", "kinetic_energy_and_motion": "Al 100%"}, {"frequency_cm-1": 196, "symmetry": "B1g", "kinetic_energy_and_motion": "Al 68%, Fe 32%"}, {"frequency_cm-1": 200, "symmetry": "B2g", "kinetic_energy_and_motion": "Al 100%"}, {"frequency_cm-1": 218, "symmetry": "B3g", "kinetic_energy_and_motion": "Al 81%, Fe 19%"}, {"frequency_cm-1": 243, "symmetry": "B1g", "kinetic_energy_and_motion": "Fe 55%, Al 45%"}, {"frequency_cm-1": 270, "symmetry": "Ag", "kinetic_energy_and_motion": "Al 100%"}, {"frequency_cm-1": 272, "symmetry": "Ag", "kinetic_energy_and_motion": "Al 55%, Fe 45%"}, {"frequency_cm-1": 279, "symmetry": "B3g", "kinetic_energy_and_motion": "Fe 71%, Al 29%"}, {"frequency_cm-1": 299, "symmetry": "B2g", "kinetic_energy_and_motion": "Al 100%"}, {"frequency_cm-1": 323, "symmetry": "B1g", "kinetic_energy_and_motion": "Al 100%"}, {"frequency_cm-1": 326, "symmetry": "B2g", "kinetic_energy_and_motion": "Al 100%"}, {"frequency_cm-1": 337, "symmetry": "Ag", "kinetic_energy_and_motion": "Al 98%"}, {"frequency_cm-1": 351, "symmetry": "B1g", "kinetic_energy_and_motion": "Al 95%"}, {"frequency_cm-1": 362, "symmetry": "B3g", "kinetic_energy_and_motion": "Al 96%"}, {"frequency_cm-1": 386, "symmetry": "Ag", "kinetic_energy_and_motion": "Al 93%"}, {"frequency_cm-1": 442, "symmetry": "B3g", "kinetic_energy_and_motion": "Al 97%"}, {"frequency_cm-1": 465, "symmetry": "Ag", "kinetic_energy_and_motion": "Al 97%"}], "optical_modes_by_where_symmetry_allows_them": {"Raman": "6Ag + 6B1g + 4B2g + 5B3g", "infrared": "5B1u + 6B2u + 4B3u", "neither Raman nor infrared": "3Au"}}, "structure": {"cell": {"a": 7.38, "b": 6.408, "c": 8.682}, "sites": [["Fe", "4c", 0, 0.0386, 0.25], ["Al", "8e", 0.1767, 0, 0], ["Al", "8f", 0, 0.3524, 0.0984], ["Al", "8g", 0.1819, 0.7088, 0.25]], "relaxed_in": "r²SCAN", "starting_structure": "a calculated one from the Materials Project"}, "ground_state": {"method": "r²SCAN", "program": "dft", "energy_above_hull_meV_per_atom": 6, "magnetic_order": "none"}, "notes_on_the_results": {"notes": ["In r²SCAN the crystal has no gap, so any laser would be in resonance.", "A separate calculation of its harmonic spectrum, by frozen waves, found no imaginary mode at its own wavevectors."]}, "run_times": {"this_property": ["r²SCAN DFPT Γ-point phonons with their ground state (14 atoms, 500 k-points): 7.5 min on 16 vCPUs (AMD EPYC)."]}}